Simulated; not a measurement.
{"formula": "K2Li2PaTe4", "space_group": "C2/m", "property": "magnetic ground state among collinear orders", "method": {"name": "r²SCAN+rVV10", "program": "dft", "known_error": "On compounds of Ce, Yb and the actinides in our tests, it told rightly whether a magnet has a net moment or is an antiferromagnet in 29 of 41, and gave moments to 30 of 43 that have no magnetic order. Its competing phases and elements may have used any of our builds. Put on one zero, their energies agreed within 0.13 meV per atom in nine of ten, but about one magnetic run in fifty ended in another state."}, "notes": ["The moments are spins alone, and a site's is that within a sphere whose radius is about 0.4 of its atom's shortest bond.", "The values with spin–orbit coupling rest on a further run, with no atom moved and the spins started along c. All the others leave it out.", "Few compounds of Pa have been made, so a missing competing phase is likelier than usual.", "A partly filled 5f shell has several states in r²SCAN, and a calculation can end in one that is up to 0.1 eV per atom above the lowest, with another gap and another ranking of the magnetic orders.", "The moments on protactinium are the spins alone, without the orbital moment, which opposes the spin and is usually as large or larger. The real moments on protactinium, and their order, may be quite different, or they may vanish.", "The fillings of the 5f orbitals in these states weren't compared, so some of the difference between them may not be a coupling of the spins.", "With moments on an open 5f shell, the gap in r²SCAN+rVV10 was typically one to two thirds of HSE06's in our tests, both without spin–orbit coupling, which may narrow them.", "With spin–orbit coupling a gap in r²SCAN+rVV10 is usually too narrow, so it needn't be nearer the real one than the gap without."], "caution": "Some of these results are doubtful; see the notes after them.", "structure": {"cell": {"a": 16.434, "b": 4.534, "c": 8.285, "beta": 110.71}, "sites": [["K", "4i", 0.1373, 0, 0.5639], ["Li", "4i", 0.317, 0, 0.0095], ["Pa", "2a", 0, 0, 0], ["Te", "4i", 0.1994, 0, 0.1876], ["Te", "4i", 0.4851, 0, 0.2452]], "relaxed_in": "r²SCAN+rVV10", "starting_structure": "a calculated one from the Alexandria database"}, "values": {"magnetic_order": "antiferromagnetic", "kind_of_order_is_decided_in_this_method": true, "net_moment_μB_per_formula_unit": 0.0, "site_moments_μB": {"Pa": [1.06, -1.06]}, "with_spin_orbit": {"sizes_of_spin_moments_μB": {"Pa": 0.97}}, "without_it_on_the_same_k_points": {"sizes_of_spin_moments_μB": {"Pa": 1.06}}, "list_of_orders": [{"order": "the ground state's order (spins opposed in all of the Pa–Pa pairs at 4.48 Å, all at 8.35 Å and half at 8.50 Å)", "energy_meV_per_magnetic_atom": -136}, {"order": "spins opposed in all of the Pa–Pa pairs at 4.48 Å, none at 8.35 Å and half at 8.50 Å", "energy_meV_per_magnetic_atom": -135}, {"order": "spins opposed in none of the Pa–Pa pairs at 4.48 Å, all at 8.35 Å and none at 8.50 Å", "energy_meV_per_magnetic_atom": -0.3}, {"order": "parallel spins", "energy_meV_per_magnetic_atom": 0}]}, "ground_state": {"method": "r²SCAN+rVV10", "program": "dft", "energy_above_hull_meV_per_atom": 0}, "notes_on_the_results": {"notes": ["By their coarse meshes of k-points, the list's energies can be several meV off.", "Spins are opposed in all of the Pa–Pa pairs at 4.53 Å. The spins form alternating (1 1 −1) layers, 4.0 Å apart.", "This is the lowest state found from seven collinear starts. The list's distances and energies, per Pa, are from rougher runs with fewer k-points, on the structure relaxed from parallel spins. With the two compared states relaxed and with the full k-points, this state lies 129 meV per Pa below parallel spins. The list leaves out further states, from +0.6 up. In the list, the state at −0.3 is a metal."]}}